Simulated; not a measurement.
{"formula": "Cs2Ag2VTe4", "space_group": "C222", "property": "electric field gradients and quadrupole couplings", "method": {"name": "r²SCAN+rVV10", "program": "dft", "known_error": "In our tests on 74 crystals, none a known magnet or with a U, 83 quadrupole couplings lay typically 10% from the measured ones, but small ones can be far off, and in four salts with nearly degenerate d orbitals Fe's Mössbauer splittings were mostly 1.6 to 3 times too large."}, "notes": ["The gradients are for atoms at rest. Vzz is the tensor's principal value of largest size. A coupling is the size of eQVzz/h, for the isotope's tabulated quadrupole moment Q (Stone, IAEA, INDC(NDS)-0833, 2021). A site's number counts its element's sites in the structure's order.", "Spin–orbit coupling is left out, which can move the gradients at and beside Te. In our tests it moved some heavy elements' by next to nothing, and Bi's in Bi₂Se₃ by over half.", "The gradients are those of the magnetic state, whose order, uneven filling of the orbitals or slight distortion can give a site a gradient or an asymmetry that the structure's symmetry forbids. Where it makes a site's atoms differ, the largest is given. An NQR line leaves out the hyperfine field of that order, which would split it.", "The remaining notes are on the crystal's structure and ground state.", "r²SCAN+rVV10 can give a metal moments that are too large, or that the real one lacks, and can choose the wrong order."], "caution": "Some of these results are doubtful; see the notes after them.", "values": {"sites": {"Cs": {"Vzz_1e21_V_per_m2": -3.92, "asymmetry": 0.62, "isotope": "133Cs", "quadrupole_coupling_size_MHz": 0.325, "highest_NQR_line_MHz": 0.067}, "Ag1": {"Vzz_1e21_V_per_m2": -3.33, "asymmetry": 0.33}, "Ag2": {"Vzz_1e21_V_per_m2": -3.43, "asymmetry": 0.39}, "V": {"Vzz_1e21_V_per_m2": 3.79, "asymmetry": 0.07, "Vzz_axis": "along b", "isotope": "51V", "quadrupole_coupling_size_MHz": 4.77, "highest_NQR_line_MHz": 1.02}, "Te": {"Vzz_1e21_V_per_m2": 7.51, "asymmetry": 0.59}}}, "structure": {"cell": {"a": 6.562, "b": 14.724, "c": 6.525}, "sites": [["Cs", "4k", 0.25, 0.25, 0.2687], ["Ag", "2a", 0, 0, 0], ["Ag", "2c", 0.5, 0, 0.5], ["V", "2b", 0, 0.5, 0], ["Te", "8l", 0.2283, 0.396, 0.7738]], "relaxed_in": "r²SCAN+rVV10", "starting_structure": "a calculated one, made by putting other elements into a structure from the Materials Project or the Crystallography Open Database and relaxing it with the learned potential PET-OMat"}, "ground_state": {"method": "r²SCAN+rVV10", "program": "dft", "energy_above_hull_meV_per_atom": 10, "magnetic_order": "ferromagnetic", "kind_of_order_is_decided_in_this_method": false}, "notes_on_the_results": {"notes": ["By Löwdin's projections, V's d orbitals hold 3.80 electrons, and dxy + dx²−y² − (dxz + dyz)/2 − dz² is +0.29, with z along the axis of Vzz. These counts move charge from anions to cations, so they compare only between sites with like neighbours, and to about 0.03 electron. A positive imbalance makes Vzz more positive, but uneven p orbitals, which aren't counted, often outweigh it.", "At Cs, Ag1, Ag2 and Te, a coarser mesh of k-points may change the gradient by up to a quarter, or by 0.04 × 10²¹ V/m² where it is small.", "The remaining notes are on the crystal's structure and ground state.", "The magnetic order is undecided, since the lowest states are too close to rank with confidence."]}, "run_times": {"this_property": ["r²SCAN+rVV10 single point with electric field gradients, 2 runs (9 atoms, spin-polarised): 2.4 min (600 k-points) and 5.2 min (1,440 k-points) on 16 vCPUs (Intel Xeon).", "r²SCAN+rVV10 single point (9 atoms, 288 k-points, spin-polarised): 91 s on 16 vCPUs (Intel Xeon).", "Together these used 2.4 vCPU-hours."]}}